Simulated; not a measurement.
{"formula": "Hf10AuSn7", "space_group": "P-31m", "property": "Mössbauer parameters", "of": {"nucleus": "197Au"}, "method": {"name": "r²SCAN", "program": "dft", "known_error": "Those of linear gold(I) were 11 to 38% too small, and those of square-planar gold(III) up to 1.9 mm/s off, most of all where the measured one is near zero."}, "notes": ["Spin–orbit coupling is left out, which can move the gradients at and beside Hf, Au and Sn. In our tests it moved some heavy elements' by next to nothing, and Bi's in Bi₂Se₃ by over half.", "The line was fitted to shifts from −1.47 to +2.45 mm/s, so one outside that range may be further off."], "values": {"sites": {"Au": {"isomer_shift_mm_per_s": null, "quadrupole_splitting_mm_per_s": -0.67, "Vzz_1e21_V_per_m2": -6.35, "asymmetry": 0, "Vzz_axis": "along c (towards a neighbouring Sn)"}}}, "structure": {"cell": {"a": 8.688, "c": 5.868}, "sites": [["Hf", "2c", "1/3", "2/3", 0], ["Hf", "2d", "1/3", "2/3", 0.5], ["Hf", "6k", 0.2788, 0, 0.248], ["Au", "1a", 0, 0, 0], ["Sn", "1b", 0, 0, 0.5], ["Sn", "6k", 0.3852, 0, 0.7496]], "relaxed_in": "r²SCAN", "starting_structure": "a guess, made by putting other elements into another crystal's structure, and relaxing or resizing it with learned potentials"}, "ground_state": {"method": "r²SCAN", "program": "dft", "energy_above_hull_meV_per_atom": 0, "magnetic_order": "none"}, "notes_on_the_results": {"notes": ["The parameters are for atoms at rest. Velocities are for the γ ray of 77.3 keV. The splitting has the sign of eQVzz, for the ground level's tabulated quadrupole moment Q of +547 mb (Stone, IAEA, INDC(NDS)-0833, 2021).", "At Au the isomer shift comes out as +6.32 mm/s.", "At Au, a coarser mesh of k-points changes the quadrupole splitting by 0.09 mm/s.", "By Löwdin's projections in the DFT code, Au's d orbitals hold 9.52 electrons, and dxy + dx²−y² − (dxz + dyz)/2 − dz² is +0.02, with z along the axis of Vzz. These counts move charge from anions to cations, so they compare only between sites with like neighbours, and to about 0.03 electron. A positive imbalance makes Vzz more positive, but uneven p orbitals, which aren't counted, often outweigh it.", "The isomer shift is against a source in Pt, from the density at the nucleus by a straight line that is fitted to the measured shifts of 12 sites. It misses those by nearly a fifth of their range, so the shift isn't given as a value."]}, "run_times": {"this_property": ["r²SCAN single point with electric field gradients (18 atoms, 588 k-points): 94 s on 4 vCPUs (Intel Xeon).", "r²SCAN single point with electric field gradients on a coarser k-mesh as a check (18 atoms, 324 k-points): 1.8 min on 4 vCPUs (Intel Xeon).", "r²SCAN single point (18 atoms, 324 k-points): 36 s on 16 vCPUs (Intel Xeon).", "Together these used 23 vCPU-minutes."]}}